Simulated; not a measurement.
{"material": "amorphous Hf₈₃La₁₂Al₅ oxide", "family": "amorphous high-κ oxides", "design": {"base": "Hf", "second": "La", "second_percent": 12, "third": "Al", "third_percent": 5, "fourth": null, "fourth_percent": 0, "nitrogen": 0}, "nominal_atomic_percent": {"Al": 1.72, "Hf": 28.47, "La": 4.12, "O": 65.69}, "method": "One cell of this glass, which learned potentials quenched from the melt and DFT then relaxed. One cell's values scatter about the glass's. Springs kept the hot anions from pairing. So fast a quench leaves more disorder than a real glass has, and the composition may really crystallise or unmix. VASP then calculated the cells in r²SCAN+rVV10 at one k-point, without spin. A cell counts as relaxed if no force is over 0.15 eV/Å. A learned potential proposes how the ions follow a strain or a field, and directions in which it slides are pinned. That can leave one cell's modulus a fifth too high. The moduli are Voigt's averages, an upper bound. Neighbours are counted within 1.32 times the cation's usual distance to its three nearest anions, and their means are over the cations. The mean bond length averages each kind of bond's median. The formation energy is from the elements' crystals and molecules, whose runs had their own cutoff and k-meshes, with no correction. The electrons' responses are plain r²SCAN's. The spectrum is of independent electrons on a finer mesh, with the empty bands raised by HSE06's shift. Tauc's line is fitted where α is 30,000 to 200,000 per cm, and no gap is given where it ends well below the cells' lowest transitions. The index is at 633 nm, from ε∞ in a finite field, with that spectrum's dispersion.", "check_against_measurements": {"summary": "Against measurements on dense films and bulk glasses of oxides and oxynitrides, this method's mean error, and its root-mean-square error in a change, were: density 1% low and 5% (45 cases); Young's modulus 18% low and 21% (29 cases); index 1% high and 3% (34 cases); dielectric constant κ 3% low and 37% (76 cases); Tauc gap 13% low and 23% (31 cases, and 1 with no value). Over amorphous materials of all sorts, they were 1% high and 2% for 50 bond lengths, and 1% high and 13% for 53 coordination numbers. No formation energy or thermal conductivity was compared.", "properties": {"density": {"bar": "met", "least_change_taken_as_resolved": "12%"}, "Young's modulus": {"bar": "missed, with an error in a change of 21% (23% among films), against a bar of 11% and 64% for predicting no change", "least_change_taken_as_resolved": "26%"}, "refractive index": {"bar": "missed, with an error in a change of 4.1% among films, against a bar of 3.5% and 19% for predicting no change", "least_change_taken_as_resolved": "7%"}, "dielectric constant κ": {"bar": "missed, with an error in a change of 37% (45% among films), against a bar of 15% and 90% for predicting no change", "least_change_taken_as_resolved": "57%"}, "Tauc gap": {"bar": "missed, with an error in a change of 23%, against a bar of 9% and 39% for predicting no change", "least_change_taken_as_resolved": "26%"}, "mean bond length": {"bar": "missed, with an error in a change of 2.7% among films, against a bar of 2% and 22% for predicting no change", "least_change_taken_as_resolved": "4%"}, "mean coordination number": {"bar": "missed, with an error in a change of 13% (15% among films), against a bar of 10% and 69% for predicting no change", "least_change_taken_as_resolved": "17%"}}}, "atoms_in_the_cell": {"Al": 2, "Hf": 28, "La": 4, "O": 65}, "density_g_per_cm3": 8.741, "youngs_modulus_gpa": 154.321, "mean_coordination": 6.441, "mean_bond_length_angstrom": 2.16, "formation_energy_ev_per_atom": -3.714, "static_dielectric_constant": 17.519, "refractive_index": 2.064, "tauc_gap_ev": 5.408, "bulk_modulus_gpa": 141.413, "shear_modulus_gpa": 58.538, "electronic_dielectric_constant": 4.142, "hse06_gap_between_levels_at_gamma_ev": 5.169, "failures": [], "structure_from_the_learned_potential": {"cubic_cell_side_angstrom": 10.83, "positions_angstrom": {"Al": [[2.536, 0.481, 4.788], [7.063, 9.237, 2.897]], "Hf": [[10.372, 6.568, 6.676], [3.864, 1.903, 7.782], [7.296, 9.06, 6.313], [4.169, 8.28, 3.962], [2.252, 1.114, 0.002], [6.904, 3.001, 5.894], [9.391, 8.044, 10.069], [3.927, 5.538, 0.359], [0.215, 1.621, 2.701], [6.187, 7.76, 0.264], [1.419, 4.024, 8.933], [9.206, 4.667, 4.335], [6.113, 3.189, 10.489], [10.123, 0.292, 10.519], [6.982, 5.837, 8.379], [1.66, 5.522, 3.61], [7.268, 0.611, 9.082], [5.374, 0.575, 4.542], [4.941, 5.403, 5.173], [7.937, 1.57, 2.235], [4.666, 10.369, 1.305], [4.433, 9.364, 8.953], [10.162, 9.707, 4.569], [9.341, 7.309, 2.688], [3.375, 2.958, 2.464], [9.218, 3.242, 8.062], [1.656, 3.491, 5.919], [6.26, 4.83, 2.604]], "La": [[1.664, 8.53, 1.257], [9.504, 4.44, 0.847], [3.486, 6.256, 7.858], [1.042, 9.616, 7.925]], "O": [[7.724, 6.871, 9.981], [9.641, 1.765, 1.027], [9.56, 3.061, 3.075], [0.881, 0.299, 4.24], [5.768, 9.746, 10.503], [5.44, 1.805, 9.123], [8.968, 10.053, 6.236], [1.141, 5.645, 7.58], [9.166, 1.433, 9.14], [2.367, 5.458, 9.964], [10.679, 5.566, 2.792], [3.291, 9.65, 2.532], [5.345, 6.483, 3.567], [1.637, 3.082, 3.829], [4.815, 3.793, 1.184], [3.692, 10.029, 5.115], [8.899, 3.353, 5.913], [3.401, 0.019, 8.074], [10.132, 6.942, 0.739], [5.427, 7.481, 8.974], [3.981, 7.516, 0.404], [2.76, 2.554, 9.534], [5.874, 4.673, 6.88], [3.215, 10.111, 10.643], [8.531, 9.91, 9.878], [7.063, 4.628, 4.583], [8.188, 5.602, 2.585], [10.15, 7.776, 8.283], [2.41, 1.578, 6.157], [0.01, 8.603, 2.984], [10.459, 3.888, 9.709], [6.411, 0.104, 2.51], [6.979, 1.833, 4.211], [0.82, 0.159, 1.265], [5.976, 5.952, 0.982], [7.096, 1.337, 0.175], [7.51, 2.074, 7.566], [2.752, 4.973, 2.021], [5.54, 8.601, 2.225], [5.108, 4.835, 9.554], [7.67, 4.037, 9.53], [1.611, 2.537, 1.367], [9.344, 0.387, 3.197], [4.004, 1.425, 1.138], [8.924, 5.315, 7.662], [0.852, 0.736, 9.401], [6.119, 9.48, 4.651], [2.919, 5.061, 5.224], [5.218, 1.722, 6.179], [6.268, 10.036, 7.783], [7.365, 7.278, 6.998], [0.211, 9.221, 10.301], [0.35, 8.442, 5.913], [7.924, 8.395, 1.454], [8.384, 8.756, 3.959], [2.79, 8.308, 8.468], [7.306, 3.405, 1.527], [3.723, 1.308, 3.698], [2.478, 7.315, 3.487], [4.387, 7.256, 5.81], [4.787, 3.836, 3.774], [0.335, 3.026, 7.391], [0.284, 4.907, 5.245], [3.021, 3.766, 7.421], [9.344, 6.617, 4.861]]}}, "structure_relaxed_by_dft": {"cubic_cell_side_angstrom": 10.809, "positions_angstrom": {"Al": [[2.523, 0.491, 4.794], [7.051, 9.223, 2.895]], "Hf": [[10.352, 6.547, 6.657], [3.851, 1.879, 7.769], [7.317, 9.028, 6.247], [4.171, 8.272, 3.946], [2.252, 1.095, 0.013], [6.859, 2.99, 5.886], [9.402, 8.027, 10.05], [3.907, 5.531, 0.363], [0.209, 1.646, 2.691], [6.207, 7.743, 0.259], [1.407, 3.978, 8.934], [9.163, 4.656, 4.331], [6.085, 3.18, 10.466], [10.089, 0.299, 10.507], [6.982, 5.824, 8.366], [1.646, 5.516, 3.619], [7.229, 0.577, 9.064], [5.348, 0.568, 4.518], [4.945, 5.415, 5.154], [7.916, 1.579, 2.229], [4.698, 10.359, 1.264], [4.44, 9.304, 8.908], [10.147, 9.719, 4.564], [9.333, 7.298, 2.699], [3.363, 2.959, 2.464], [9.185, 3.21, 8.043], [1.642, 3.506, 5.929], [6.239, 4.827, 2.59]], "La": [[1.675, 8.538, 1.275], [9.451, 4.45, 0.831], [3.478, 6.194, 7.835], [1.057, 9.592, 7.911]], "O": [[7.748, 6.841, 9.977], [9.625, 1.789, 1.023], [9.523, 3.056, 3.078], [0.869, 0.333, 4.24], [5.788, 9.724, 10.435], [5.428, 1.781, 9.108], [8.975, 10.061, 6.243], [1.139, 5.576, 7.552], [9.119, 1.409, 9.128], [2.347, 5.422, 9.954], [10.641, 5.55, 2.794], [3.33, 9.665, 2.53], [5.335, 6.487, 3.535], [1.626, 3.122, 3.826], [4.796, 3.787, 1.186], [3.672, 10.015, 5.109], [8.853, 3.341, 5.9], [3.396, 10.797, 8.053], [10.14, 6.94, 0.758], [5.459, 7.431, 8.928], [3.995, 7.518, 0.362], [2.766, 2.524, 9.519], [5.859, 4.688, 6.875], [3.227, 10.089, 10.615], [8.516, 9.869, 9.874], [7.022, 4.631, 4.574], [8.151, 5.609, 2.588], [10.174, 7.747, 8.275], [2.391, 1.581, 6.162], [0.019, 8.592, 3.006], [10.418, 3.855, 9.698], [6.401, 0.104, 2.514], [6.941, 1.853, 4.183], [0.811, 0.165, 1.268], [5.959, 5.934, 0.961], [7.058, 1.314, 0.192], [7.469, 2.062, 7.553], [2.748, 4.977, 2.028], [5.546, 8.588, 2.182], [5.074, 4.807, 9.542], [7.646, 4.029, 9.507], [1.608, 2.539, 1.363], [9.323, 0.377, 3.166], [4.002, 1.426, 1.153], [8.92, 5.295, 7.645], [0.84, 0.76, 9.388], [6.082, 9.447, 4.617], [2.909, 5.084, 5.24], [5.202, 1.701, 6.167], [6.272, 9.987, 7.733], [7.414, 7.272, 6.991], [0.228, 9.217, 10.281], [0.349, 8.429, 5.898], [7.928, 8.386, 1.471], [8.355, 8.751, 3.992], [2.793, 8.259, 8.437], [7.285, 3.407, 1.504], [3.691, 1.337, 3.715], [2.482, 7.304, 3.452], [4.397, 7.262, 5.795], [4.763, 3.841, 3.776], [0.319, 3.002, 7.378], [0.259, 4.905, 5.242], [3.017, 3.74, 7.424], [9.312, 6.611, 4.849]]}}, "run_times": ["melt and quench on the learned potential PET-MAD-S 1.6 (with VASP's single points, to correct its pressure), 6 runs (99 to 102 atoms): 7,175 to 9,389 s each on 4 vCPUs (AMD EPYC, Intel Xeon).", "r²SCAN+rVV10 relaxation in VASP, 6 runs (99 to 102 atoms): 405 to 2,975 s each on 16 vCPUs (AMD EPYC, Intel Xeon).", "r²SCAN response to a field in VASP, 4 runs (99 to 102 atoms): 2,500 to 3,581 s each on 16 vCPUs (AMD EPYC).", "r²SCAN+rVV10 force constants in VASP, 4 runs (99 to 102 atoms): 1,033 to 2,432 s each on 16 vCPUs (AMD EPYC).", "r²SCAN+rVV10 elastic constants in VASP, 6 runs (99 to 102 atoms): 1,447 to 4,260 s each on 16 vCPUs (AMD EPYC, Intel Xeon).", "HSE06 levels in VASP, 4 runs (99 to 102 atoms): 235 to 477 s each on 16 vCPUs (AMD EPYC, Intel Xeon).", "r²SCAN optical spectrum in VASP, 4 runs (99 to 102 atoms): 924 to 1,532 s each on 16 vCPUs (AMD EPYC)."]}